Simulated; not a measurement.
{"series": "HCl* + O* → OH* + Cl* on NiSi(111)", "what_changes": "the layer that covers the face", "about": "These values are gathered from the members' own records, and the series may have further members that aren't given here. A pair of members is compared in the methods that have both. The methods disagree on it if two put it in opposite orders, each by more than any stated margin, and it's otherwise too close to tell if one is within that margin. Signs are counted likewise. A percentage is null where the mean size is within the margin. Agreement between methods doesn't show that they're right.", "quantities": [{"quantity": "the top above the reactants, in eV", "methods_and_checks": ["Plane-wave PAW DFT. rev-vdW-DF2 made the structures and vibrations, from starts that learned potentials proposed, and r²SCAN+rVV10, optB88-vdW and RPBE are single points on those structures. optB88-vdW is close kin to rev-vdW-DF2, so their agreement shows little. RPBE has no dispersion, so it binds large fragments too weakly, to the slab and to each other. A star marks what is adsorbed. Energies are electronic, with no zero-point energy unless they say so. PET-MAD ran with D3 dispersion. A covered cell keeps its whole layer, and no barrier to getting through that is counted. Against 15 barriers of small molecules on Ru, Rh, Ir and NiAl, derived from measurements (three are those of functionals that match molecular beams, one of them RPBE), the mean absolute error was 0.41 eV (46% of the mean size) in rev-vdW-DF2, 0.50 (55%) in r²SCAN+rVV10, 0.35 (39%) in optB88-vdW and 0.16 (18%) in RPBE. On average rev-vdW-DF2 put the 7 from the gas 0.56 eV (77%) too low, the 5 splittings on the surface 0.29 eV (31%) too low and the 3 recombinations 0.28 eV (22%) too high. In rev-vdW-DF2, 29 differences between them of over 0.2 eV (0.87 on average) were 58% off, and 86% had the right sign. So rev-vdW-DF2 missed our pass mark (0.2 eV and 25%, with differences under 50% off and 85% right in sign). RPBE met it. Trends between faces are barely tested. No measured case had a halogen, a precursor or a large ligand, or was on Mo or a silicide. That check is of clean faces. Among spectators only two values were checked, water's binding among O on Ru and CO's barrier to burning among O on Rh (with 0.44 of a layer, against the measured 0.5), and the mean absolute error was 0.18 eV (20% of the mean size) in rev-vdW-DF2, 0.33 (37%) in r²SCAN+rVV10, 0.18 (21%) in optB88-vdW and 0.27 (30%) in RPBE. These are too few for a pass."], "members": [{"member": "none", "rev-vdW-DF2": -0.01, "r²SCAN+rVV10": 0.01, "optB88-vdW": 0.02, "RPBE": 0.14}, {"member": "O*, 12 in the cell, or 10.4 a nm²", "note": "Its own record lists doubts. ", "rev-vdW-DF2": -0.08, "r²SCAN+rVV10": -0.22, "optB88-vdW": -0.33, "RPBE": -0.07}], "agreement": {"margin": 0.05, "all methods but RPBE": {"on_each_member's_sign": {"agree": 1, "disagree": 0, "too_close_to_tell": 1}, "on_each_pair's_order": {"agree": 1, "disagree": 0}}, "all methods": {"on_each_member's_sign": {"agree": 1, "disagree": 0, "too_close_to_tell": 1}, "on_each_pair's_order": {"agree": 1, "disagree": 0}}, "r²SCAN+rVV10 against rev-vdW-DF2": {"on_each_member's_sign": {"agree": 1, "disagree": 0, "too_close_to_tell": 1}, "on_each_pair's_order": {"agree": 1, "disagree": 0}, "mean_difference": -0.06, "mean_absolute_difference_as_percent_of_the_mean_size": null, "mean_absolute_difference_in_changes_between_members_as_percent_of_their_mean_size": 228.6}, "optB88-vdW against rev-vdW-DF2": {"on_each_member's_sign": {"agree": 1, "disagree": 0, "too_close_to_tell": 1}, "on_each_pair's_order": {"agree": 1, "disagree": 0}, "mean_difference": -0.11, "mean_absolute_difference_as_percent_of_the_mean_size": null, "mean_absolute_difference_in_changes_between_members_as_percent_of_their_mean_size": 400.0}, "RPBE against rev-vdW-DF2": {"on_each_member's_sign": {"agree": 1, "disagree": 0, "too_close_to_tell": 1}, "on_each_pair's_order": {"agree": 1, "disagree": 0}, "mean_difference": 0.08, "mean_absolute_difference_as_percent_of_the_mean_size": null, "mean_absolute_difference_in_changes_between_members_as_percent_of_their_mean_size": 200.0}}}]}